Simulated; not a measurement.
{"material": "amorphous Ge₁₄Sb₁₁Te₇₅", "family": "selector and phase-change alloys", "design": {"base": "Te", "second": "Sb", "second_percent": 11, "third": "Ge", "third_percent": 14, "fourth": null, "fourth_percent": 0}, "nominal_atomic_percent": {"Ge": 14.0, "Sb": 11.0, "Te": 75.0}, "method": "A learned potential (a NEP) cooled 6 melts of about 100 atoms (starting temperature 1200 K) at 0.7 to 2.1 K/ps, under 0.3 GPa, and another, PET-MAD, annealed them. r²SCAN+rVV10 then relaxed each glass's atoms and volume at 0 K. The melts were cooled under a load, which was chosen to bring six trial glasses near their measured densities. So fast a quench leaves more disorder than a real glass has, and the composition may really crystallise or unmix. VASP then calculated the cells in r²SCAN+rVV10 at one k-point, without spin. A cell counts as relaxed if no force is over 0.15 eV/Å. A learned potential proposes how the ions follow a strain or a field, and directions in which it slides are pinned. That can leave one cell's modulus a fifth too high. The moduli are Voigt's averages, an upper bound. Neighbours are counted within 0.4 Å of the sum of their covalent radii but not across four-membered rings, and their means are over the atoms. The mean bond length averages each kind of bond's median. The formation energy is from the elements' crystals and molecules, whose runs had their own cutoff and k-meshes, with no correction. The electrons' responses are plain r²SCAN's. The spectrum is of independent electrons on a finer mesh, with the empty bands raised by HSE06's shift. Tauc's line is fitted where α is 100,000 to 400,000 per cm. The index is at 1550 nm, from that spectrum alone. The index leaves out the defects' absorption, below the Tauc gap or under 0.25 eV in r²SCAN. A nearly gapless cell's index can be a fifth from the others'.", "check_against_measurements": {"summary": "Against measurements on chalcogenide films and glasses, this method's mean error, and its root-mean-square error in a change, were: density 3% low and 4% (32 cases, and 1 with no value); Young's modulus 14% low and 20% (32 cases); index 7% high and 11% (18 cases); dielectric constant κ 4% high and 24% (8 cases, and 2 with no value); Tauc gap 22% low and 29% (27 cases). Over amorphous materials of all sorts, they were 1% high and 2% for 50 bond lengths, and 1% high and 13% for 53 coordination numbers. Between like materials the Tauc gap did no better than predicting no change. There were too few cases to judge dielectric constant κ. No formation energy or thermal conductivity was compared.", "properties": {"density": {"bar": "met", "least_change_taken_as_resolved": "10%"}, "Young's modulus": {"bar": "missed, with an error in a change of 20%, against a bar of 13% and 44% for predicting no change", "least_change_taken_as_resolved": "22%"}, "refractive index": {"bar": "missed, with an error in a change of 11%, against a bar of 3.5% and 22% for predicting no change", "least_change_taken_as_resolved": "13%"}, "mean bond length": {"bar": "missed, with an error in a change of 2.7% among films, against a bar of 2% and 22% for predicting no change", "least_change_taken_as_resolved": "4%"}, "mean coordination number": {"bar": "missed, with an error in a change of 13% (15% among films), against a bar of 10% and 69% for predicting no change", "least_change_taken_as_resolved": "17%"}}, "failed": {"Tauc gap, between like materials": "an error in a change of 29%, against a bar of 9% and 24% for predicting no change"}}, "remarks": ["Tauc's line is fitted to the cells' mean r²SCAN spectrum of independent electrons, raised by that much, where α is 100,000 to 400,000 cm⁻¹."], "density_g_per_cm3": {"mean": 5.652, "standard_error": 0.023, "cells": 6}, "youngs_modulus_gpa": {"mean": 21.138, "standard_error": 0.313, "cells": 6}, "refractive_index": {"mean": 4.811, "standard_error": 0.087, "cells": 4}, "static_dielectric_constant": {"mean": 37.869, "standard_error": 2.845, "cells": 2}, "tauc_gap_ev": {"mean": 0.559, "standard_error": 0.03, "cells": 4}, "mean_coordination": {"mean": 2.588, "standard_error": 0.027, "cells": 6}, "mean_bond_length_angstrom": {"mean": 2.792, "standard_error": 0.006, "cells": 6}, "formation_energy_ev_per_atom": {"mean": 0.059, "standard_error": 0.003, "cells": 6}, "reuss_lower_bound_on_youngs_modulus_gpa": 19.479, "neighbours": {"Ge": {"Sb": {"number": 0.036, "median_distance_angstrom": 2.702}, "Te": {"number": 3.667, "median_distance_angstrom": 2.649}}, "Sb": {"Ge": {"number": 0.045, "median_distance_angstrom": 2.702}, "Sb": {"number": 0.03, "median_distance_angstrom": 2.95}, "Te": {"number": 3.273, "median_distance_angstrom": 2.904}}, "Te": {"Ge": {"number": 0.686, "median_distance_angstrom": 2.649}, "Sb": {"number": 0.481, "median_distance_angstrom": 2.904}, "Te": {"number": 1.1, "median_distance_angstrom": 2.873}}}, "spectrum": {"note": "Near and below the gap it includes the defect states that so fast a quench leaves.", "photon_energy_ev": [0.1, 0.6, 1.1, 1.6, 2.1, 2.6, 3.1, 3.6], "epsilon_2": [0.0, 6.609, 10.321, 16.688, 20.549, 19.761, 16.604, 13.214]}, "notes_on_the_results": {"remarks": ["1 of the 6 melts showed Bragg peaks at first, and ended amorphous only when cooled again, faster.", "Cell 1 gave no response to a field. Its gap in r²SCAN is under 0.25 eV, which is too narrow for a finite field.", "Cell 4 gave no response to a field. Its gap in r²SCAN is under 0.25 eV, which is too narrow for a finite field.", "HSE06's highest filled and lowest empty levels at Γ, which may be a defect's, lie 0.32, 0.80, 0.73, 0.29 eV apart in the cells. It puts the six levels on each side of the gap 0.28 eV further apart, on average, than r²SCAN does.", "The cells' own indices are 4.981, 4.736, 4.940, 4.621, and those cells' mean density is 5.637 g/cm³.", "These cells' mean spectrum absorbs at the index's wavelength (α is about 50,000 cm⁻¹), so that figure is the real part."]}, "run_times": ["melt and quench on a learned NEP in LAMMPS, and an anneal on PET-MAD-S 1.6, 6 runs (97 to 102 atoms): 942 to 1,255 s each on 4 vCPUs (AMD EPYC).", "r²SCAN+rVV10 relaxation in VASP, 6 runs (97 to 102 atoms): 787 to 1,728 s each on 16 vCPUs (AMD EPYC, Intel Xeon).", "r²SCAN response to a field in VASP, with no result, 2 runs: 114 to 146 s each on 16 vCPUs (AMD EPYC).", "r²SCAN+rVV10 elastic constants in VASP, 6 runs (97 to 102 atoms): 1,024 to 1,544 s each on 16 vCPUs (AMD EPYC, Intel Xeon).", "HSE06 levels in VASP, 4 runs (97 to 102 atoms): 205 to 317 s each on 16 vCPUs (AMD EPYC, Intel Xeon).", "r²SCAN optical spectrum in VASP, 4 runs (97 to 102 atoms): 697 to 1,014 s each on 16 vCPUs (AMD EPYC).", "r²SCAN response to a field in VASP, 2 runs (98 to 102 atoms): 1,754 to 4,605 s each on 16 vCPUs (AMD EPYC, Intel Xeon).", "r²SCAN+rVV10 force constants in VASP, 2 runs (98 to 102 atoms): 710 to 1,046 s each on 16 vCPUs (AMD EPYC, Intel Xeon)."]}